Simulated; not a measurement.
{"formula": "SrAg2AlS4", "space_group": "I222", "property": "electric field gradients and quadrupole couplings", "method": {"name": "r²SCAN", "program": "dft", "known_error": "In our tests on 74 crystals, 83 quadrupole couplings of various elements lay typically 10% from the measured ones, and within 25% four times in five, though small ones can be far off."}, "notes": ["The gradients are for atoms at rest. Vzz is the tensor's principal value of largest size. A coupling is the size of eQVzz/h, for the isotope's tabulated quadrupole moment Q (Stone, IAEA, INDC(NDS)-0833, 2021)."], "caution": "Some of these results are doubtful; see the notes after them.", "values": {"sites": {"Ag": {"Vzz_1e21_V_per_m2": 9.18, "asymmetry": 0.68}, "Sr": {"Vzz_1e21_V_per_m2": -2.36, "asymmetry": 0.03, "isotope": "87Sr", "quadrupole_coupling_size_MHz": 17.4, "highest_NQR_line_MHz": 2.9}, "Al": {"Vzz_1e21_V_per_m2": 0.41, "asymmetry": 0.63, "Vzz_axis": "along c", "isotope": "27Al", "quadrupole_coupling_size_MHz": 1.45, "highest_NQR_line_MHz": 0.407}, "S": {"Vzz_1e21_V_per_m2": -8.26, "asymmetry": 0.94, "isotope": "33S", "quadrupole_coupling_size_MHz": 13.9, "highest_NQR_line_MHz": 7.9}}}, "structure": {"cell": {"a": 6.728, "b": 6.819, "c": 7.565}, "sites": [["Ag", "4i", 0, 0, 0.2944], ["Sr", "2b", 0.5, 0, 0], ["Al", "2d", 0, 0.5, 0], ["S", "8k", 0.1947, 0.3045, 0.1666]], "relaxed_in": "r²SCAN", "starting_structure": "a calculated one from the Alexandria database"}, "ground_state": {"method": "r²SCAN", "program": "dft", "energy_above_hull_meV_per_atom": 17, "magnetic_order": "none"}, "notes_on_the_results": {"notes": ["By Löwdin's projections, Al's p orbital along the axis of Vzz holds 0.55 electrons, and the two across it 0.55 each on average. These counts move charge from anions to cations, so they compare only between sites with like neighbours, and to about 0.03 electron. In our tests an imbalance of under 0.2 electron followed the gradient poorly.", "At Ag, Sr and S, a coarser mesh of k-points may change the gradient by up to a quarter, or by 0.04 × 10²¹ V/m² where it is small.", "Where the asymmetry is near 1, Vzz's sign and axis say little."]}, "run_times": {"this_property": ["r²SCAN single point with electric field gradients, 2 runs (8 atoms): 15 s (11×11×11 k-mesh) and 20 s (2,304 k-points) on 16 vCPUs (AMD EPYC).", "r²SCAN single point (8 atoms, 8×8×8 k-mesh): 31 s on 4 vCPUs (AMD EPYC).", "Together these used 11 vCPU-minutes."]}}